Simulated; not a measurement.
{"material": "amorphous Si₇₉P₂₁ oxide", "family": "silicate glasses and oxynitrides", "design": {"base": "Si", "second": "P", "second_percent": 21, "third": null, "third_percent": 0, "fourth": null, "fourth_percent": 0, "nitrogen": 0}, "nominal_atomic_percent": {"O": 67.79, "P": 6.76, "Si": 25.44}, "method": "One cell of this glass, which learned potentials quenched from the melt and DFT then relaxed. One cell's values scatter about the glass's. Springs kept the hot anions from pairing. So fast a quench leaves more disorder than a real glass has, and the composition may really crystallise or unmix. VASP then calculated the cells in r²SCAN+rVV10 at one k-point, without spin. A cell counts as relaxed if no force is over 0.15 eV/Å. A learned potential proposes how the ions follow a strain or a field, and directions in which it slides are pinned. That can leave one cell's modulus a fifth too high. The moduli are Voigt's averages, an upper bound. Neighbours are counted within 1.32 times the cation's usual distance to its three nearest anions, and their means are over the cations. The mean bond length averages each kind of bond's median. The formation energy is from the elements' crystals and molecules, whose runs had their own cutoff and k-meshes, with no correction. The electrons' responses are plain r²SCAN's. The spectrum is of independent electrons on a finer mesh, with the empty bands raised by HSE06's shift. Tauc's line is fitted where α is 30,000 to 200,000 per cm, and no gap is given where it ends well below the cells' lowest transitions. The index is at 633 nm, from ε∞ in a finite field, with that spectrum's dispersion.", "check_against_measurements": {"summary": "Against measurements on dense films and bulk glasses of oxides and oxynitrides, this method's mean error, and its root-mean-square error in a change, were: density 1% low and 5% (45 cases); Young's modulus 18% low and 21% (29 cases); index 1% high and 3% (34 cases); dielectric constant κ 3% low and 37% (76 cases); Tauc gap 13% low and 23% (31 cases, and 1 with no value). Over amorphous materials of all sorts, they were 1% high and 2% for 50 bond lengths, and 1% high and 13% for 53 coordination numbers. No formation energy or thermal conductivity was compared.", "properties": {"density": {"bar": "met", "least_change_taken_as_resolved": "12%"}, "Young's modulus": {"bar": "missed, with an error in a change of 21% (23% among films), against a bar of 11% and 64% for predicting no change", "least_change_taken_as_resolved": "26%"}, "refractive index": {"bar": "missed, with an error in a change of 4.1% among films, against a bar of 3.5% and 19% for predicting no change", "least_change_taken_as_resolved": "7%"}, "dielectric constant κ": {"bar": "missed, with an error in a change of 37% (45% among films), against a bar of 15% and 90% for predicting no change", "least_change_taken_as_resolved": "45%"}, "Tauc gap": {"bar": "missed, with an error in a change of 23%, against a bar of 9% and 39% for predicting no change", "least_change_taken_as_resolved": "26%"}, "mean bond length": {"bar": "missed, with an error in a change of 2.7% among films, against a bar of 2% and 22% for predicting no change", "least_change_taken_as_resolved": "4%"}, "mean coordination number": {"bar": "missed, with an error in a change of 13% (15% among films), against a bar of 10% and 69% for predicting no change", "least_change_taken_as_resolved": "17%"}}}, "atoms_in_the_cell": {"O": 65, "P": 6, "Si": 25}, "density_g_per_cm3": 2.34, "youngs_modulus_gpa": 58.798, "mean_coordination": 4.0, "mean_bond_length_angstrom": 1.608, "formation_energy_ev_per_atom": -2.802, "static_dielectric_constant": 3.976, "refractive_index": 1.486, "tauc_gap_ev": 7.895, "bulk_modulus_gpa": 30.711, "shear_modulus_gpa": 24.895, "electronic_dielectric_constant": 2.185, "hse06_gap_between_levels_at_gamma_ev": 5.747, "failures": [], "structure_from_the_learned_potential": {"cubic_cell_side_angstrom": 11.111, "positions_angstrom": {"O": [[0.518, 0.622, 9.583], [1.0, 1.259, 0.942], [1.905, 2.061, 5.62], [3.473, 11.074, 5.414], [2.628, 8.717, 5.903], [10.438, 8.096, 1.212], [0.605, 8.413, 4.451], [5.341, 2.474, 9.003], [2.25, 9.893, 10.255], [5.473, 3.155, 6.488], [8.96, 5.642, 3.912], [8.045, 3.399, 10.376], [6.696, 4.566, 8.342], [1.032, 4.505, 6.897], [3.898, 4.423, 11.077], [10.638, 6.083, 5.551], [1.76, 7.094, 1.065], [3.26, 10.934, 1.258], [3.167, 5.143, 2.443], [10.824, 5.588, 0.136], [5.507, 8.391, 5.299], [0.22, 7.682, 9.97], [8.403, 5.919, 9.621], [0.743, 6.969, 7.536], [8.48, 8.233, 10.824], [5.996, 0.08, 8.07], [9.502, 1.309, 0.096], [9.218, 3.809, 8.108], [7.19, 2.262, 1.373], [0.176, 6.206, 2.998], [3.755, 6.759, 9.924], [4.382, 0.418, 10.13], [6.88, 6.984, 3.65], [7.719, 7.421, 6.038], [7.252, 4.779, 2.343], [9.019, 2.864, 2.963], [8.425, 6.784, 1.698], [1.48, 3.971, 0.989], [7.111, 8.072, 8.568], [8.94, 3.054, 5.624], [0.417, 9.518, 8.279], [11.09, 3.068, 10.261], [8.204, 1.401, 7.538], [6.504, 0.886, 5.606], [3.397, 2.449, 1.618], [9.519, 8.02, 7.842], [10.761, 1.837, 7.071], [6.621, 2.931, 3.99], [4.303, 7.186, 1.433], [1.77, 4.998, 9.687], [1.968, 6.409, 5.468], [10.902, 4.055, 4.175], [4.331, 2.138, 4.412], [2.561, 10.743, 7.857], [8.362, 9.36, 2.024], [7.934, 9.968, 6.817], [4.068, 4.618, 8.37], [4.67, 9.09, 10.88], [7.026, 0.911, 10.315], [2.187, 0.956, 3.312], [2.864, 7.599, 3.56], [0.885, 10.81, 5.915], [10.683, 1.456, 4.492], [6.218, 6.938, 10.774], [5.814, 5.791, 5.643]], "P": [[0.857, 5.87, 6.459], [10.554, 5.557, 4.066], [7.822, 6.078, 2.928], [6.278, 7.149, 5.347], [1.917, 7.879, 4.777], [8.9, 8.289, 1.216]], "Si": [[11.081, 1.536, 10.812], [0.303, 7.087, 0.356], [1.432, 10.52, 9.019], [0.503, 1.261, 5.818], [3.66, 10.337, 10.921], [2.428, 1.129, 1.738], [2.938, 6.738, 2.161], [9.294, 2.528, 7.128], [9.851, 2.802, 4.317], [2.993, 1.316, 4.665], [7.524, 7.253, 9.895], [4.714, 7.487, 11.016], [7.992, 1.943, 11.087], [5.368, 3.725, 7.986], [7.463, 3.146, 2.671], [8.051, 8.42, 7.275], [3.057, 3.989, 1.294], [8.094, 4.405, 9.118], [7.157, 0.272, 6.963], [5.747, 2.269, 5.175], [3.386, 5.187, 9.716], [0.707, 4.403, 10.765], [10.999, 8.027, 8.442], [5.692, 0.96, 9.387], [2.386, 10.294, 6.3]]}}, "structure_relaxed_by_dft": {"cubic_cell_side_angstrom": 11.101, "positions_angstrom": {"O": [[0.512, 0.602, 9.572], [1.008, 1.259, 0.929], [1.886, 2.055, 5.622], [3.466, 11.071, 5.402], [2.63, 8.708, 5.902], [10.43, 8.097, 1.213], [0.588, 8.386, 4.497], [5.322, 2.494, 9.009], [2.261, 9.87, 10.25], [5.466, 3.148, 6.493], [8.979, 5.633, 3.875], [8.049, 3.399, 10.361], [6.683, 4.578, 8.35], [1.056, 4.483, 6.9], [3.893, 4.432, 11.067], [10.642, 6.038, 5.539], [1.764, 7.082, 1.063], [3.26, 10.914, 1.273], [3.175, 5.137, 2.451], [10.796, 5.574, 0.161], [5.455, 8.27, 5.34], [0.21, 7.656, 9.963], [8.409, 5.926, 9.613], [0.714, 6.932, 7.53], [8.476, 8.244, 10.812], [5.956, 0.101, 8.052], [9.49, 1.302, 0.091], [9.207, 3.819, 8.089], [7.171, 2.265, 1.361], [0.21, 6.196, 3.0], [3.749, 6.771, 9.924], [4.363, 0.435, 10.132], [6.906, 6.992, 3.653], [7.726, 7.421, 6.026], [7.249, 4.79, 2.335], [9.008, 2.878, 2.942], [8.418, 6.801, 1.69], [1.481, 3.972, 0.991], [7.097, 8.067, 8.559], [8.934, 3.059, 5.603], [0.456, 9.482, 8.263], [11.087, 3.059, 10.244], [8.162, 1.425, 7.528], [6.484, 0.896, 5.584], [3.4, 2.443, 1.607], [9.505, 8.039, 7.838], [10.727, 1.817, 7.064], [6.606, 2.939, 3.974], [4.304, 7.193, 1.445], [1.758, 5.012, 9.689], [1.975, 6.4, 5.485], [10.905, 4.034, 4.149], [4.308, 2.161, 4.411], [2.573, 10.746, 7.853], [8.37, 9.378, 2.013], [7.898, 9.972, 6.81], [4.056, 4.637, 8.358], [4.688, 9.093, 10.875], [7.014, 0.914, 10.292], [2.171, 0.967, 3.31], [2.838, 7.596, 3.565], [0.884, 10.789, 5.918], [10.663, 1.436, 4.48], [6.22, 6.93, 10.774], [5.929, 5.693, 5.602]], "P": [[0.861, 5.842, 6.458], [10.565, 5.535, 4.048], [7.832, 6.083, 2.914], [6.306, 7.084, 5.336], [1.91, 7.865, 4.793], [8.897, 8.302, 1.211]], "Si": [[11.07, 1.526, 10.796], [0.3, 7.074, 0.366], [1.444, 10.502, 9.014], [0.487, 1.247, 5.815], [3.665, 10.329, 10.923], [2.427, 1.125, 1.735], [2.936, 6.732, 2.169], [9.271, 2.535, 7.113], [9.842, 2.788, 4.296], [2.979, 1.326, 4.66], [7.521, 7.255, 9.889], [4.718, 7.489, 11.016], [7.98, 1.942, 11.069], [5.356, 3.739, 7.982], [7.447, 3.151, 2.658], [8.036, 8.425, 7.265], [3.058, 3.987, 1.296], [8.091, 4.413, 9.109], [7.124, 0.289, 6.951], [5.731, 2.285, 5.163], [3.375, 5.2, 9.71], [0.698, 4.398, 10.761], [10.986, 8.009, 8.436], [5.669, 0.977, 9.379], [2.391, 10.285, 6.3]]}}, "run_times": ["melt and quench on the learned potential PET-MAD-S 1.6, 6 runs (96 to 103 atoms): 3,487 to 7,822 s each on 4 vCPUs (AMD EPYC, Intel Xeon).", "r²SCAN+rVV10 relaxation in VASP, 6 runs (96 to 103 atoms): 222 to 400 s each on 16 vCPUs (AMD EPYC, Intel Xeon).", "r²SCAN response to a field in VASP, 4 runs (96 to 103 atoms): 679 to 1,513 s each on 16 vCPUs (AMD EPYC, Intel Xeon).", "r²SCAN+rVV10 force constants in VASP, 4 runs (96 to 103 atoms): 405 to 556 s each on 16 vCPUs (AMD EPYC, Intel Xeon).", "r²SCAN+rVV10 elastic constants in VASP, 6 runs (96 to 103 atoms): 560 to 1,078 s each on 16 vCPUs (AMD EPYC, Intel Xeon).", "HSE06 levels in VASP, 4 runs (96 to 103 atoms): 90 to 153 s each on 16 vCPUs (AMD EPYC).", "r²SCAN optical spectrum in VASP, 4 runs (96 to 103 atoms): 426 to 744 s each on 16 vCPUs (AMD EPYC, Intel Xeon).", "r²SCAN response to a field in VASP (again, by damped steps, as the Born charges had missed their sum rule), 2 runs (99 to 103 atoms): 1,338 to 1,549 s each on 16 vCPUs (AMD EPYC, Intel Xeon)."]}